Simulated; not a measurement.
{"material": "β-Al₀.₅In₀.₂₅Ga₁.₂₅O₃/β-Al₀.₇₅Ga₁.₂₅O₃ on β-Al₀.₇₅Ga₁.₂₅O₃(010)", "family": "junctions of β-Ga₂O₃'s alloys", "design": {"substrate": "beta-Al0.75Ga1.25O3", "face": "010", "first": "beta-Al0.5In0.25Ga1.25O3", "second": "beta-Al0.75Ga1.25O3"}, "junction": "β-Al₀.₅In₀.₂₅Ga₁.₂₅O₃/β-Al₀.₇₅Ga₁.₂₅O₃ on β-Al₀.₇₅Ga₁.₂₅O₃(010)", "structure": "β-gallia", "substrate": "β-Al₀.₇₅Ga₁.₂₅O₃", "face": "(010)", "method": {"program": "dft", "version": "0.2.0 for most permittivities and relaxations of superlattices", "settings": "PAW at 520 eV. Each layer is relaxed in r²SCAN as a strained bulk crystal. Its band edges are those of a dielectric-dependent hybrid, which is PBE0 with its share of exact exchange set once to the inverse of the layer's electronic permittivity in r²SCAN. r²SCAN adds the shifts from a finer k-mesh and from spin–orbit coupling. The potentials at the atoms of an r²SCAN superlattice line up the two layers, whose middles are held while the interfaces relax, and the barriers are the mean of its two interfaces'."}, "check_against_measurements": {"summary": "The barrier for electrons was compared with 10 measured junctions of β-(Al,Ga)₂O₃ on β-Ga₂O₃ (Bhuiyan et al., 2020, 2021 and 2023; Wakabayashi et al., 2018), each a valence offset from photoemission plus measured gaps, with up to 52% Al, which was rounded to eighths. Its mean error was 0.07 eV in a value and 0.12 eV in a change between two junctions, but nine of the ten come from one laboratory and are uncertain by 0.15 to 0.2 eV, and four are on (100), which isn't offered here since its calculated value depends by up to 0.2 eV on where the alloy's cell is cut. The barrier for holes, on which the type of alignment rests, failed its check, and the face's effect, alloys with In or more Al, other substrates and the gaps are unchecked.", "properties": {"barrier for electrons": {"bar": "met", "least_change_taken_as_resolved": "0.2 eV"}}, "failed": {"barrier for holes": "an error in a change of 0.133 eV, against a bar of 0.06 and 0.125 for predicting no change"}}, "warnings": "An alloy is one small ordered cell, the interfaces are undoped, and the atoms don't vibrate. Whether a layer could be grown, or would relax its strain, separate or take another structure, is untested.", "definitions": "The barrier for electrons is the second layer's conduction edge less the first's, and that for holes is the first's valence edge less the second's. Of the four methods, the last is the result, and the only one that the check against measurements speaks of. The substrate only sets the lattice in the plane. Strain is positive under tension, against a lattice that in an alloy is interpolated linearly between calculated ones.", "barriers_from_the_first_layer_into_the_second_eV": {"r²SCAN": {"electrons": 0.565, "holes": 0.02}, "HSE06": {"electrons": 0.576, "holes": 0.039}, "dielectric-dependent hybrid": {"electrons": 0.623, "holes": 0.112}, "that hybrid with spin–orbit coupling": {"electrons": 0.623, "holes": 0.111}}, "calculated_alignment": "straddling (type I)", "layers": [{"material": "β-Al₀.₅In₀.₂₅Ga₁.₂₅O₃", "is_an_ordered_model_of_an_alloy": true, "strains_along_the_cell_vectors_in_the_plane_percent": [-1.31, -1.93], "principal_strains_in_the_plane_percent": [-2.28, -1.17], "strain_along_the_growth_percent": 0.86, "mean_bonds_A": {"In–O": 2.119, "Ga–O": 1.984, "Al–O": 1.945, "Ga–O in tetrahedra": 1.835}, "electronic_permittivity_r2scan": 3.58, "share_of_exact_exchange": 0.28, "orbitals_of_the_edges_r2scan": {"valence": {"O 2p": 0.983, "Ga 3d": 0.01}, "conduction": {"O 2s": 0.3, "O 2p": 0.068, "In 5s": 0.128, "Ga 4s": 0.417, "Ga 4p": 0.006, "Al 3s": 0.075}}, "gap_eV": {"r²SCAN": 3.104, "HSE06": 4.21, "dielectric-dependent hybrid": 5.238, "that hybrid with spin–orbit coupling": 5.239}, "structure_before_relaxing_A": {"symbols": ["O", "O", "O", "O", "O", "O", "O", "O", "O", "O", "O", "O", "In", "Ga", "Al", "Al", "Ga", "Ga", "Ga", "Ga"], "cell": [[5.738, 0.0, 0.0], [-2.903396, 11.732079, 0.0], [0.0, 0.0, 3.086092]], "positions": [[0.15212, 1.935793, 0.0], [2.728206, 2.02965, 0.0], [0.034582, 5.819111, 0.0], [2.800022, 5.912968, 0.0], [0.106397, 9.70243, 0.0], [2.682484, 9.796286, 0.0], [4.25172, 0.046928, 1.543046], [1.558095, 3.83639, 1.543046], [4.134182, 3.930247, 1.543046], [-1.299578, 7.801833, 1.543046], [1.276508, 7.895689, 1.543046], [-1.417117, 11.685151, 1.543046], [2.949113, 3.988907, 0.0], [-0.114509, 7.743172, 0.0], [1.337189, 1.877133, 1.543046], [1.497415, 9.854947, 1.543046], [4.300404, 1.055887, 0.0], [-1.4658, 10.676192, 0.0], [-0.014102, 4.810153, 1.543046], [2.848706, 6.921927, 1.543046]]}, "structure_after_relaxing_A": {"symbols": ["O", "O", "O", "O", "O", "O", "O", "O", "O", "O", "O", "O", "In", "Ga", "Al", "Al", "Ga", "Ga", "Ga", "Ga"], "cell": [[5.738, 0.0, 0.0], [-2.903396, 11.732079, 0.0], [0.0, 0.0, 3.080298]], "positions": [[0.162706, 1.793648, 0.0], [2.635217, 1.847703, 0.0], [0.082099, 5.885325, 0.0], [2.837904, 6.087681, 0.0], [0.142266, 9.766845, 0.0], [2.626689, 9.802564, 0.0], [4.253973, -0.031778, 1.540149], [1.450672, 3.701046, 1.540149], [4.305955, 3.847283, 1.540149], [-1.253461, 7.901122, 1.540149], [1.280431, 8.010314, 1.540149], [-1.471769, 11.659952, 1.540149], [2.939546, 3.98281, 0.0], [-0.080175, 7.816358, 0.0], [1.27031, 1.757568, 1.540149], [1.483095, 9.892453, 1.540149], [4.270321, 0.970428, 0.0], [-1.493388, 10.663889, 0.0], [0.034672, 4.877332, 1.540149], [2.868975, 7.088251, 1.540149]]}}, {"material": "β-Al₀.₇₅Ga₁.₂₅O₃", "is_an_ordered_model_of_an_alloy": true, "strains_along_the_cell_vectors_in_the_plane_percent": [0.0, 0.0], "principal_strains_in_the_plane_percent": [-0.0, 0.0], "strain_along_the_growth_percent": -0.58, "mean_bonds_A": {"Al–O": 1.932, "Ga–O": 1.984, "Ga–O in tetrahedra": 1.841}, "electronic_permittivity_r2scan": 3.44, "share_of_exact_exchange": 0.29, "orbitals_of_the_edges_r2scan": {"valence": {"O 2p": 0.985, "Ga 3d": 0.005}, "conduction": {"O 2s": 0.309, "O 2p": 0.053, "Al 3s": 0.129, "Ga 4s": 0.496, "Ga 4p": 0.012}}, "gap_eV": {"r²SCAN": 3.689, "HSE06": 4.825, "dielectric-dependent hybrid": 5.972, "that hybrid with spin–orbit coupling": 5.973}, "structure_before_relaxing_A": {"symbols": ["O", "O", "O", "O", "O", "O", "O", "O", "O", "O", "O", "O", "Al", "Al", "Al", "Ga", "Ga", "Ga", "Ga", "Ga"], "cell": [[5.738, 0.0, 0.0], [-2.903396, 11.732079, 0.0], [0.0, 0.0, 2.991]], "positions": [[0.15212, 1.935793, 0.0], [2.728206, 2.02965, 0.0], [0.034582, 5.819111, 0.0], [2.800022, 5.912968, 0.0], [0.106397, 9.70243, 0.0], [2.682484, 9.796286, 0.0], [4.25172, 0.046928, 1.4955], [1.558095, 3.83639, 1.4955], [4.134182, 3.930247, 1.4955], [-1.299578, 7.801833, 1.4955], [1.276508, 7.895689, 1.4955], [-1.417117, 11.685151, 1.4955], [2.949113, 3.988907, 0.0], [-0.114509, 7.743172, 0.0], [1.337189, 1.877133, 1.4955], [1.497415, 9.854947, 1.4955], [4.300404, 1.055887, 0.0], [-1.4658, 10.676192, 0.0], [-0.014102, 4.810153, 1.4955], [2.848706, 6.921927, 1.4955]]}, "structure_after_relaxing_A": {"symbols": ["O", "O", "O", "O", "O", "O", "O", "O", "O", "O", "O", "O", "Al", "Al", "Al", "Ga", "Ga", "Ga", "Ga", "Ga"], "cell": [[5.738, 0.0, 0.0], [-2.903396, 11.732079, 0.0], [0.0, 0.0, 2.973587]], "positions": [[0.208004, 1.953868, 0.0], [2.710891, 2.075685, 0.0], [0.019542, 5.85516, 0.0], [2.798989, 5.834285, 0.0], [0.080509, 9.649936, 0.0], [2.70541, 9.78351, 0.0], [4.257364, 0.053898, 1.486793], [1.571164, 3.815975, 1.486793], [4.086894, 3.926455, 1.486793], [-1.266184, 7.754303, 1.486793], [1.24166, 7.859703, 1.486793], [-1.412066, 11.775427, 1.486793], [2.919724, 3.990357, 0.0], [-0.10968, 7.711602, 0.0], [1.368629, 1.90306, 1.486793], [1.4819, 9.856323, 1.486793], [4.317412, 1.122059, 0.0], [-1.453386, 10.705687, 0.0], [-0.030738, 4.787496, 1.486793], [2.850003, 6.906006, 1.486793]]}}], "superlattice": {"thicknesses_A": {"β-Al₀.₅In₀.₂₅Ga₁.₂₅O₃": 10.8, "β-Al₀.₇₅Ga₁.₂₅O₃": 10.4}, "atoms_held": [2, 5, 9, 12, 16, 19, 22, 25, 29, 32, 36, 39, 44, 47, 50, 53, 58, 61, 64, 67, 71, 74, 78, 81, 85, 88, 93, 96, 100, 103, 107, 110, 113, 116, 121, 124, 127, 130, 135, 138], "structure_before_relaxing_A": {"symbols": ["O", "O", "O", "O", "O", "O", "O", "O", "O", "O", "O", "O", "O", "O", "O", "O", "O", "O", "O", "O", "O", "O", "O", "O", "O", "O", "O", "O", "O", "O", "O", "O", "O", "O", "O", "O", "O", "O", "O", "O", "O", "O", "In", "In", "In", "In", "Ga", "Ga", "Ga", "Al", "Al", "Al", "Al", "Al", "Al", "Al", "Ga", "Ga", "Ga", "Ga", "Ga", "Ga", "Ga", "Ga", "Ga", "Ga", "Ga", "Ga", "Ga", "Ga", "O", "O", "O", "O", "O", "O", "O", "O", "O", "O", "O", "O", "O", "O", "O", "O", "O", "O", "O", "O", "O", "O", "O", "O", "O", "O", "O", "O", "O", "O", "O", "O", "O", "O", "O", "O", "O", "O", "O", "O", "O", "O", "Al", "Al", "Al", "Al", "Al", "Al", "Al", "Al", "Al", "Al", "Al", "Ga", "Ga", "Ga", "Ga", "Ga", "Ga", "Ga", "Ga", "Ga", "Ga", "Ga", "Ga", "Ga", "Ga", "Ga", "Ga", "Ga"], "cell": [[5.738, 0.0, 0.0], [-2.903396, 11.732079, 0.0], [0.0, 0.0, 21.188598]], "positions": [[0.162706, 1.793648, 0.0], [0.162706, 1.793648, 3.080298], [0.162706, 1.793648, 6.160596], [0.162706, 1.793648, 9.240894], [2.635217, 1.847703, 3.080298], [2.635217, 1.847703, 6.160596], [2.635217, 1.847703, 9.240894], [0.082099, 5.885325, 0.0], [0.082099, 5.885325, 3.080298], [0.082099, 5.885325, 6.160596], [0.082099, 5.885325, 9.240894], [2.837904, 6.087681, 3.080298], [2.837904, 6.087681, 6.160596], [2.837904, 6.087681, 9.240894], [0.142266, 9.766845, 0.0], [0.142266, 9.766845, 3.080298], [0.142266, 9.766845, 6.160596], [0.142266, 9.766845, 9.240894], [2.626689, 9.802564, 3.080298], [2.626689, 9.802564, 6.160596], [2.626689, 9.802564, 9.240894], [1.350577, 11.700301, 1.540149], [1.350577, 11.700301, 4.620447], [1.350577, 11.700301, 7.700745], [1.450672, 3.701046, 1.540149], [1.450672, 3.701046, 4.620447], [1.450672, 3.701046, 7.700745], [1.450672, 3.701046, 10.781043], [4.305955, 3.847283, 1.540149], [4.305955, 3.847283, 4.620447], [4.305955, 3.847283, 7.700745], [-1.253461, 7.901122, 1.540149], [-1.253461, 7.901122, 4.620447], [-1.253461, 7.901122, 7.700745], [-1.253461, 7.901122, 10.781043], [1.280431, 8.010314, 1.540149], [1.280431, 8.010314, 4.620447], [1.280431, 8.010314, 7.700745], [-1.471769, 11.659952, 1.540149], [-1.471769, 11.659952, 4.620447], [-1.471769, 11.659952, 7.700745], [-1.471769, 11.659952, 10.781043], [2.939546, 3.98281, 0.0], [2.939546, 3.98281, 3.080298], [2.939546, 3.98281, 6.160596], [2.939546, 3.98281, 9.240894], [-0.080175, 7.816358, 3.080298], [-0.080175, 7.816358, 6.160596], [-0.080175, 7.816358, 9.240894], [1.27031, 1.757568, 1.540149], [1.27031, 1.757568, 4.620447], [1.27031, 1.757568, 7.700745], [1.483095, 9.892453, 1.540149], [1.483095, 9.892453, 4.620447], [1.483095, 9.892453, 7.700745], [1.483095, 9.892453, 10.781043], [4.270321, 0.970428, 0.0], [4.270321, 0.970428, 3.080298], [4.270321, 0.970428, 6.160596], [4.270321, 0.970428, 9.240894], [-1.493388, 10.663889, 3.080298], [-1.493388, 10.663889, 6.160596], [-1.493388, 10.663889, 9.240894], [0.034672, 4.877332, 1.540149], [0.034672, 4.877332, 4.620447], [0.034672, 4.877332, 7.700745], [2.868975, 7.088251, 1.540149], [2.868975, 7.088251, 4.620447], [2.868975, 7.088251, 7.700745], [2.868975, 7.088251, 10.781043], [0.208004, 1.953868, 12.267837], [0.208004, 1.953868, 15.241424], [0.208004, 1.953868, 18.215011], [2.710891, 2.075685, 12.267837], [2.710891, 2.075685, 15.241424], [2.710891, 2.075685, 18.215011], [2.710891, 2.075685, 0.0], [0.019542, 5.85516, 12.267837], [0.019542, 5.85516, 15.241424], [0.019542, 5.85516, 18.215011], [2.798989, 5.834285, 12.267837], [2.798989, 5.834285, 15.241424], [2.798989, 5.834285, 18.215011], [2.798989, 5.834285, 0.0], [0.080509, 9.649936, 12.267837], [0.080509, 9.649936, 15.241424], [0.080509, 9.649936, 18.215011], [2.70541, 9.78351, 12.267837], [2.70541, 9.78351, 15.241424], [2.70541, 9.78351, 18.215011], [2.70541, 9.78351, 0.0], [4.257364, 0.053898, 10.781043], [4.257364, 0.053898, 13.75463], [4.257364, 0.053898, 16.728217], [4.257364, 0.053898, 19.701804], [1.571164, 3.815975, 13.75463], [1.571164, 3.815975, 16.728217], [1.571164, 3.815975, 19.701804], [4.086894, 3.926455, 10.781043], [4.086894, 3.926455, 13.75463], [4.086894, 3.926455, 16.728217], [4.086894, 3.926455, 19.701804], [-1.266184, 7.754303, 13.75463], [-1.266184, 7.754303, 16.728217], [-1.266184, 7.754303, 19.701804], [1.24166, 7.859703, 10.781043], [1.24166, 7.859703, 13.75463], [1.24166, 7.859703, 16.728217], [1.24166, 7.859703, 19.701804], [1.49133, 0.043348, 13.75463], [1.49133, 0.043348, 16.728217], [1.49133, 0.043348, 19.701804], [2.919724, 3.990357, 12.267837], [2.919724, 3.990357, 15.241424], [2.919724, 3.990357, 18.215011], [-0.10968, 7.711602, 12.267837], [-0.10968, 7.711602, 15.241424], [-0.10968, 7.711602, 18.215011], [-0.10968, 7.711602, 0.0], [1.368629, 1.90306, 10.781043], [1.368629, 1.90306, 13.75463], [1.368629, 1.90306, 16.728217], [1.368629, 1.90306, 19.701804], [1.4819, 9.856323, 13.75463], [1.4819, 9.856323, 16.728217], [1.4819, 9.856323, 19.701804], [4.317412, 1.122059, 12.267837], [4.317412, 1.122059, 15.241424], [4.317412, 1.122059, 18.215011], [-1.453386, 10.705687, 12.267837], [-1.453386, 10.705687, 15.241424], [-1.453386, 10.705687, 18.215011], [-1.453386, 10.705687, 0.0], [-0.030738, 4.787496, 10.781043], [-0.030738, 4.787496, 13.75463], [-0.030738, 4.787496, 16.728217], [-0.030738, 4.787496, 19.701804], [2.850003, 6.906006, 13.75463], [2.850003, 6.906006, 16.728217], [2.850003, 6.906006, 19.701804]]}, "structure_after_relaxing_A": {"symbols": ["O", "O", "O", "O", "O", "O", "O", "O", "O", "O", "O", "O", "O", "O", "O", "O", "O", "O", "O", "O", "O", "O", "O", "O", "O", "O", "O", "O", "O", "O", "O", "O", "O", "O", "O", "O", "O", "O", "O", "O", "O", "O", "In", "In", "In", "In", "Ga", "Ga", "Ga", "Al", "Al", "Al", "Al", "Al", "Al", "Al", "Ga", "Ga", "Ga", "Ga", "Ga", "Ga", "Ga", "Ga", "Ga", "Ga", "Ga", "Ga", "Ga", "Ga", "O", "O", "O", "O", "O", "O", "O", "O", "O", "O", "O", "O", "O", "O", "O", "O", "O", "O", "O", "O", "O", "O", "O", "O", "O", "O", "O", "O", "O", "O", "O", "O", "O", "O", "O", "O", "O", "O", "O", "O", "O", "O", "Al", "Al", "Al", "Al", "Al", "Al", "Al", "Al", "Al", "Al", "Al", "Ga", "Ga", "Ga", "Ga", "Ga", "Ga", "Ga", "Ga", "Ga", "Ga", "Ga", "Ga", "Ga", "Ga", "Ga", "Ga", "Ga"], "cell": [[5.738, 0.0, 0.0], [-2.903396, 11.732079, 0.0], [0.0, 0.0, 21.188598]], "positions": [[0.170637, 1.868891, 0.031962], [0.158975, 1.807599, 3.093052], [0.162706, 1.793648, 6.160596], [0.163083, 1.854812, 9.24013], [2.634741, 1.862008, 3.093874], [2.635217, 1.847703, 6.160596], [2.649558, 1.87702, 9.238989], [0.038102, 5.891466, 0.01154], [0.083774, 5.882526, 3.087124], [0.082099, 5.885325, 6.160596], [0.042118, 5.830388, 9.257055], [2.845688, 6.099538, 3.085563], [2.837904, 6.087681, 6.160596], [2.815224, 6.081307, 9.208914], [0.10528, 9.691938, 0.069496], [0.135597, 9.76077, 3.081726], [0.142266, 9.766845, 6.160596], [0.128983, 9.741752, 9.250313], [2.627174, 9.787058, 3.091938], [2.626689, 9.802564, 6.160596], [2.625135, 9.804246, 9.218803], [1.343719, 11.699556, 1.564022], [1.350577, 11.700301, 4.620447], [1.347411, 11.69844, 7.700673], [1.467792, 3.722121, 1.543483], [1.450672, 3.701046, 4.620447], [1.46884, 3.706842, 7.714904], [1.518896, 3.759399, 10.886786], [4.319861, 3.835462, 1.532696], [4.305955, 3.847283, 4.620447], [4.300112, 3.837759, 7.719246], [-1.221222, 7.860545, 1.498725], [-1.253461, 7.901122, 4.620447], [-1.251951, 7.895302, 7.708004], [-1.262847, 7.814929, 10.822758], [1.255198, 7.986483, 1.517005], [1.280431, 8.010314, 4.620447], [1.270175, 8.005, 7.703897], [-1.468191, 11.69202, 1.567865], [-1.471769, 11.659952, 4.620447], [-1.472681, 11.67473, 7.69811], [-1.443603, 11.717149, 10.741264], [2.970791, 4.006035, -0.026612], [2.947686, 4.001793, 3.074536], [2.939546, 3.98281, 6.160596], [2.968883, 4.002948, 9.296877], [-0.088656, 7.803546, 3.070289], [-0.080175, 7.816358, 6.160596], [-0.103967, 7.770427, 9.266618], [1.283897, 1.794958, 1.570332], [1.27031, 1.757568, 4.620447], [1.280784, 1.780662, 7.69361], [1.458212, 9.876636, 1.580225], [1.483095, 9.892453, 4.620447], [1.477274, 9.882702, 7.693145], [1.464202, 9.867923, 10.728514], [4.291795, 1.015034, 0.061797], [4.267655, 0.985902, 3.094603], [4.270321, 0.970428, 6.160596], [4.28566, 0.985903, 9.224332], [-1.499908, 10.664909, 3.086245], [-1.493388, 10.663889, 6.160596], [-1.494202, 10.670633, 9.22941], [0.042739, 4.884554, 1.542469], [0.034672, 4.877332, 4.620447], [0.038204, 4.862607, 7.69611], [2.872489, 7.115748, 1.555747], [2.868975, 7.088251, 4.620447], [2.864233, 7.094763, 7.69154], [2.850269, 6.997616, 10.7931], [0.201455, 1.875895, 12.258465], [0.208004, 1.953868, 15.241424], [0.211154, 1.894453, 18.209194], [2.706303, 2.038413, 12.273439], [2.710891, 2.075685, 15.241424], [2.70265, 2.052954, 18.210935], [2.647454, 1.885084, 0.03774], [0.047754, 5.908142, 12.279476], [0.019542, 5.85516, 15.241424], [0.046462, 5.904819, 18.187833], [2.796839, 5.846178, 12.23705], [2.798989, 5.834285, 15.241424], [2.805, 5.857541, 18.244356], [2.807605, 6.068688, 0.066546], [0.098986, 9.676932, 12.225914], [0.080509, 9.649936, 15.241424], [0.085823, 9.661655, 18.206344], [2.660457, 9.798121, 12.186128], [2.70541, 9.78351, 15.241424], [2.702238, 9.762353, 18.231024], [2.656152, 9.791784, 0.113976], [4.249045, -0.022257, 10.758394], [4.253839, 0.047871, 13.757319], [4.257364, 0.053898, 16.728217], [4.247912, 0.033305, 19.706914], [1.564551, 3.809353, 13.753968], [1.571164, 3.815975, 16.728217], [1.517789, 3.774098, 19.584096], [4.192004, 3.893582, 10.98219], [4.086899, 3.942279, 13.785476], [4.086894, 3.926455, 16.728217], [4.205042, 3.899503, 19.495681], [-1.269431, 7.77065, 13.755708], [-1.266184, 7.754303, 16.728217], [-1.235531, 7.812753, 19.704973], [1.265051, 7.956175, 10.803196], [1.249243, 7.873431, 13.754489], [1.24166, 7.859703, 16.728217], [1.23963, 7.902555, 19.711615], [1.483257, 0.012722, 13.738848], [1.49133, 0.043348, 16.728217], [1.45669, -0.020394, 19.725281], [2.912642, 3.966994, 12.328189], [2.919724, 3.990357, 15.241424], [2.912912, 3.982113, 18.162747], [-0.088863, 7.761317, 12.285319], [-0.10968, 7.711602, 15.241424], [-0.098783, 7.749519, 18.200697], [-0.077539, 7.77904, 0.00717], [1.319279, 1.823518, 10.749479], [1.360158, 1.869839, 13.740523], [1.368629, 1.90306, 16.728217], [1.324669, 1.830922, 19.714067], [1.491844, 9.867862, 13.734621], [1.4819, 9.856323, 16.728217], [1.490603, 9.873089, 19.740257], [4.300055, 1.072301, 12.235881], [4.317412, 1.122059, 15.241424], [4.305435, 1.111709, 18.223309], [-1.473311, 10.675651, 12.242789], [-1.453386, 10.705687, 15.241424], [-1.460118, 10.694331, 18.20981], [-1.47621, 10.671759, 0.05145], [0.00389, 4.826231, 10.811311], [-0.030938, 4.800742, 13.746405], [-0.030738, 4.787496, 16.728217], [0.008466, 4.850625, 19.669], [2.853149, 6.90337, 13.746185], [2.850003, 6.906006, 16.728217], [2.869729, 7.005339, 19.688285]]}}, "run_times": ["r²SCAN relaxation of a strained layer in the DFT code, 2 runs (20 atoms): 28 to 160 s each on 16 vCPUs (AMD EPYC, Intel Xeon).", "r²SCAN bands and permittivity of a strained layer in the DFT code, 2 runs (20 atoms): 78 to 514 s each on 16 vCPUs (AMD EPYC, Intel Xeon).", "r²SCAN, HSE06, dielectric-dependent hybrid and spin–orbit levels of a strained layer in the DFT code, 2 runs (20 atoms): 82 to 104 s each on 16 vCPUs (AMD EPYC, Intel Xeon).", "r²SCAN relaxation of the superlattice (140 atoms): 90 s on 16 vCPUs (AMD EPYC)."]}